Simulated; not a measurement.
{"formula": "TlHg2PdF8", "space_group": "P-1", "property": "effective masses", "method": {"name": "r²SCAN without spin–orbit coupling or phonons, as the bare bands' conductivity masses, averaged over each edge's carriers at 300 K", "program": "The DFT code and BoltzTraP2 26.3.1"}, "notes": ["A carrier's mass is the harmonic mean over directions.", "The distance to the next band is the least at one k-point, among the states within 0.1 eV of the edge.", "Spin–orbit coupling on its heavy atoms can change the masses markedly.", "The moments are held in their order, which a real crystal may have lost at 300 K. Another order, even of nearly the same energy, can halve or double a heavy mass.", "The remaining notes are on the crystal's structure and ground state.", "r²SCAN can choose the wrong magnetic order, or give one to a crystal that really has none."], "caution": "Some of these results are doubtful; see the notes after them.", "structure": {"cell": {"a": 4.676, "b": 5.429, "c": 7.68, "alpha": 94.61, "beta": 88.06, "gamma": 94.68}, "sites": [["Tl", "1a", 0, 0, 0], ["Hg", "2i", 0.4652, 0.4843, 0.7373], ["Pd", "1b", 0, 0, 0.5], ["F", "2i", 0.0905, 0.7641, 0.3003], ["F", "2i", 0.0666, 0.7628, 0.6699], ["F", "2i", 0.41, 0.2373, 0.5189], ["F", "2i", 0.5121, 0.2693, 0.048]], "relaxed_in": "r²SCAN", "starting_structure": "a calculated one from the Alexandria database"}, "values": {"electron_mass_mₑ": 10, "electron_masses_by_direction_mₑ": {"at 27° from the normal to the ac plane": 6.2, "at 3° from [1−11]": 10, "at 24° from [10−1]": 23}, "electron_density_of_states_mass_mₑ": 5.3, "effective_density_of_conduction_states_at_300_K_per_cm3": 3e+20, "distance_to_the_next_conduction_band_of_its_spin_eV": 0.07, "hole_mass_mₑ": 2.5, "hole_masses_by_direction_mₑ": {"at 14° from [101]": 1.6, "at 14° from [10−1]": 2.0, "at 3° from the normal to the ac plane": 11}, "hole_density_of_states_mass_mₑ": 3.0, "effective_density_of_valence_states_at_300_K_per_cm3": 1.3e+20, "distance_to_the_next_valence_band_of_its_spin_eV": 0.0}, "ground_state": {"method": "r²SCAN", "program": "dft", "energy_above_hull_meV_per_atom": 73, "magnetic_order": "antiferromagnetic"}, "notes_on_the_results": {"notes": ["The gap of these bands, 1.22 eV, is well under HSE06's, 2.28, so their edges may be other states than the real ones, or have other shapes.", "The magnetic cell is twice as large as the crystal's primitive cell. That folds the bands, so the next band can be the same one, brought from another wavevector.", "The remaining notes are on the crystal's structure and ground state.", "Without a U, the gap in r²SCAN of a compound with moments on an open d shell can be several times too narrow."], "on_the_method": {"known_error": "We have no test on magnets or on bands as narrow as its electrons', whose masses depend strongly on the functional, and whose real carriers often hop as small polarons."}}, "run_times": {"this_property": ["r²SCAN single point with band energies, 5 runs (24 atoms, 96 k-points, spin-polarised): from 20 s (bands at 73 k-points) to 55 s (bands at 320 k-points) on 16 vCPUs (AMD EPYC), summing to 3.2 min.", "BoltzTraP2, band interpolation and Boltzmann transport (24 atoms, 10 bands, 488 irreducible k-points): 9 s on 4 vCPUs (AMD EPYC).", "Together these used 52 vCPU-minutes."]}}